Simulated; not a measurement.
{"formula": "SnMoF5", "space_group": "C2/c", "property": "magnetic ordering temperature, exchange couplings and magnons", "method": {"name": "r²SCAN+U (U = 2.7 eV on Mo) fit to collinear orders' energies, with a classical Monte Carlo", "program": "The DFT code and UppASD 6.0.2", "known_error": "On oxides and fluorides with a U it was mostly too low, and came within a quarter of the measured ordering temperature for 7 of 9 in our first test but only 1 of 11 in a second, where it gave 0.1 to 2 times the measured one, and it was far too high for a ferromagnetic iodide."}, "notes": ["These values belong to the calculated collinear order, which may well not be the real one, and another order would have others.", "The couplings are from the energies of collinear orders, with the relaxed crystal held. 16 runs were made, in cells of up to 28 atoms. The k-meshes have 24 to 45 points.", "The model leaves out anisotropy, which can hold a collinear order against a small gain.", "The Curie–Weiss temperature is much rougher than an ordering temperature, and can have the wrong sign where couplings compete.", "A coupling's neighbours are the number of such pairs that an atom of its first site has, on average.", "With the same couplings, quantum spins S would have mean-field and Curie–Weiss temperatures (S + 1)/S times as large as these classical ones.", "With a U the couplings and magnons may still be too strong. Classical spins order too low, which can hide that in the temperature.", "The values leave out spin–orbit coupling.", "The remaining notes are on the crystal's structure and ground state.", "The gap in r²SCAN+U may be too narrow, but a U on Mo or W can also open a gap in a crystal that is really a metal.", "r²SCAN+U can choose the wrong magnetic order, or give one to a crystal that really has none."], "caution": "Some of these results are doubtful; see the notes after them.", "structure": {"cell": {"a": 7.388, "b": 7.553, "c": 7.712, "beta": 98.44}, "sites": [["Sn", "4e", 0, 0.5402, 0.25], ["Mo", "4a", 0, 0, 0], ["F", "4e", 0, 0.1028, 0.25], ["F", "8f", 0.0974, 0.2369, 0.6168], ["F", "8f", 0.2702, 0.0703, 0.0103]], "relaxed_in": "r²SCAN+U (U = 2.7 eV on Mo)", "starting_structure": "a calculated one from the Alexandria database"}, "values": {"neel_temperature_K": null, "mean_field_temperature_K": null, "curie_weiss_temperature_K": -16, "model_keeps_the_order": false, "magnon_bandwidth_meV": null, "mean_spins_with_what_they_induce_μB": {"Mo": 3.0}, "chief_couplings": [{"pair": "Mo–Mo", "distance_Å": 3.86, "neighbours": 2, "spins": "opposed", "J_meV": -2.16}, {"pair": "Mo–Mo", "distance_Å": 5.28, "neighbours": 4, "spins": "parallel", "J_meV": -0.01}, {"pair": "Mo–Mo", "distance_Å": 6.21, "neighbours": 4, "spins": "opposed", "J_meV": 0.03}, {"pair": "Mo–Mo", "distance_Å": 7.39, "neighbours": 2, "spins": "parallel", "J_meV": 0.01}, {"pair": "Mo–Mo", "distance_Å": 7.71, "neighbours": 2, "spins": "parallel", "J_meV": 0.03}, {"pair": "Mo–Mo", "distance_Å": 7.82, "neighbours": 2, "spins": "opposed", "J_meV": 0.03}]}, "ground_state": {"method": "r²SCAN+U", "program": "dft", "energy_above_hull_meV_per_atom": 23, "magnetic_order": "antiferromagnetic"}, "notes_on_the_results": {"notes": ["They are fitted to E = −Σ J e·e over pairs of unit vectors, so a positive J favours parallel spins. There are 7 couplings, out to 7.8 Å, which take in those of longer bonds. The fit has no separate term for 2 bonds within that reach. The fit misses the energies by 0.00 meV per spin, where those energies span 4.4 meV per spin. One of the orders lies 0.16 meV per spin below the calculated order.", "All of one atom's couplings add up to: Mo +4.17 meV. In such a sum each counts as positive where it favours this order. In the model, parallel spins lie 4.1 meV per spin above this order, with the structure held.", "Cooled in UppASD, the model ends in another collinear order, 0.16 meV per spin below this order. That gain is 7.3% of the cooled state's energy. In that state the Mo–Mo pairs at 5.28 Å that are parallel in this order have a mean cosine of −1.00, and the Mo–Mo pairs at 6.21 Å that are opposed in this order have a mean cosine of +1.00.", "In a classical Monte Carlo (UppASD) the cooled state orders at 3.7 K, against 17 K in mean field. Since that state isn't the collinear order that was calculated, neither of its temperatures is given as a value. Its couplings of over a twentieth of the strongest join the spins only into chains. The Monte Carlo's figure then rests on what little holds the order together, and on the shape of the sample that was simulated, so it isn't given as a value. Whether and where the real crystal orders would also depend on quantum fluctuations and on the anisotropy, which is left out.", "The remaining notes are on the crystal's structure and ground state.", "The crystal's relaxation moved far from the starting structure."]}, "run_times": {"this_property": ["r²SCAN+U single point, 2 runs (14 atoms, 45 k-points, spin-polarised): 12 s each on 4 vCPUs (AMD EPYC).", "r²SCAN+U single point, 14 runs (28 atoms, spin-polarised): from 6 s (24 k-points) to 20 s (30 k-points) on 16 vCPUs (AMD EPYC), summing to 2.7 min.", "UppASD, classical Heisenberg Monte Carlo temperature scan with the model's ground state (2 spins and 16 couplings per cell, supercells of some thousands of spins): 37 s on 16 vCPUs (AMD EPYC).", "Together these used 55 vCPU-minutes."]}}